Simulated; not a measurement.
{"formula": "YPaV2O8", "space_group": "I-4m2", "property": "relaxed structure and formation energy", "method": {"name": "r²SCAN", "program": "dft", "known_error": "On compounds of Pa to Cm in our tests, with or without rVV10, it missed over 50 measured formation enthalpies by 0.07 to 0.08 eV per atom and 147 volumes by 2.2% on average. Its competing phases and elements may have used any of our builds. Put on one zero, their energies agreed within 0.13 meV per atom in nine of ten, but about one magnetic run in fifty ended in another state."}, "notes": ["A learned potential took the relaxation's first steps, and DFT finished it. No distortion of lower symmetry was looked for, except any that an order of spins or orbitals brings, so the crystal may be unstable against one.", "The values with spin–orbit coupling rest on a further run, with no atom moved and the spins started along c. All the others leave it out. With Pa to Cm we haven't tested the coupling's effect on the formation energy against measurement, and it can differ much between functionals and between programs.", "The hull is built from a list of measured and predicted phases of these elements, in the same method. Most of those were relaxed by a learned potential and then loosely by DFT, which in a few left the potential's cell as it was.", "In our tests the cohesive energies of 22 transition metals missed by 0.4 eV per atom on average, and a compound carries its elements' errors in proportion.", "In our tests the cohesive energies of Th to Cm missed by up to 1 eV per atom.", "A label such as V1 counts that element's sites, in the structure's order.", "Our list of phases has no other structure of this formula, so none was compared.", "Few compounds of Pa have been made, so a missing competing phase is likelier than usual.", "Protactinium has no stable isotope, so this crystal is radioactive.", "r²SCAN can choose the wrong magnetic order, or give one to a crystal that really has none."], "caution": "Some of these results are doubtful; see the notes after them.", "values": {"formation_energy_eV_per_atom": -3.259, "energy_above_hull_meV_per_atom": 75, "cohesive_energy_eV_per_atom": 6.81, "band_gap_eV": 0.11, "gap_is_direct": false, "least_direct_gap_eV": 0.19, "density_g_per_cm3": 5.64, "volume_Å3_per_atom": 13.48, "magnetic_order": "ferromagnetic", "kind_of_order_is_decided_in_this_method": true, "net_moment_μB_per_formula_unit": 2.0, "formation_energy_with_spin_orbit_eV_per_atom": -3.266, "band_gap_with_spin_orbit_eV": 0.11, "dimensions_of_bonding": 3, "is_polar": false, "nearest_neighbours_Å": {"V–O": 1.7, "Pa–O": 2.18, "Y–O": 2.29}, "neighbours": {"Y": "8 O (4 at 2.29 and 4 at 2.44 Å) [distorted YO₈ triangular dodecahedron]", "Pa": "8 O (4 at 2.18 and 4 at 2.50 Å)", "V1": "4 O at 1.86 Å [VO₄ tetrahedron, angles 96 to 117°]", "V2": "4 O at 1.70 Å [VO₄ tetrahedron, angles 99 to 115°]", "O1": "1 V at 1.86 Å, 1 Pa at 2.18 Å and 1 Y at 2.44 Å", "O2": "1 V at 1.70 Å, 1 Y at 2.29 Å and 1 Pa at 2.50 Å"}, "shortest_distances_of_other_pairs_Å": {"Y–V": 3.26, "Pa–V": 3.26, "Y–Pa": 3.88, "V–V": 3.88}, "lowest_mixture_of_other_formulas": [{"formula": "V5O9", "space_group": "P-1", "share_of_atoms": 0.333, "formation_energy_eV_per_atom": -2.67}, {"formula": "YVO4", "space_group": "I4_1/amd", "share_of_atoms": 0.286, "formation_energy_eV_per_atom": -3.294, "structure_is_from": "the Materials Project"}, {"formula": "YPaO4", "space_group": "I4_1/amd", "share_of_atoms": 0.214, "formation_energy_eV_per_atom": -4.019, "structure_is_from": "the Materials Project"}, {"formula": "Pa2O5", "space_group": "R-3m", "share_of_atoms": 0.167, "formation_energy_eV_per_atom": -3.848, "structure_is_from": "our own calculations"}], "energy_above_that_mixture_meV_per_atom": 75}, "structure": {"cell": {"a": 7.05, "c": 6.511}, "sites": [["Y", "2a", 0, 0, 0], ["Pa", "2c", 0, 0.5, 0.25], ["V", "2b", 0, 0, 0.5], ["V", "2d", 0, 0.5, 0.75], ["O", "8i", 0.1958, 0, 0.6908], ["O", "8i", 0.3167, 0, 0.0794]], "relaxed_in": "r²SCAN", "before_relaxation": {"source": "a calculated one from the Alexandria database", "space_group": "I-4m2", "cell": {"a": 7.128, "c": 6.56}, "sites": [["Y", "2a", 0, 0, 0], ["Pa", "2c", 0, 0.5, 0.25], ["V", "2b", 0, 0, 0.5], ["V", "2d", 0, 0.5, 0.75], ["O", "8i", 0.1891, 0, 0.6852], ["O", "8i", 0.3198, 0, 0.0551]]}}, "notes_on_the_results": {"notes": ["Through its 8 O, Y shares edges with 4 Pa and 2 V, and corners with 4 V. Through its 8 O, Pa shares edges with 4 Y and 2 V, and corners with 4 V. Through its 4 O, V1 shares edges with 2 Y, and corners with 4 Pa. Through its 4 O, V2 shares edges with 2 Pa, and corners with 4 Y.", "The formation energy is relative to hcp Y (ferromagnetic in r²SCAN, unlike the real metal; the moments lower that metal by about 40 meV per Y atom), tetragonal Pa, bcc V and O₂ molecules.", "The band gap is indirect, from the zone-boundary point k = (0.5, 0.5, 0.5) to a point near k = (0, 0, 0.42). Both edges of the gap belong to the majority spin. The least direct gap within one spin lies at the zone-boundary point k = (0.5, 0.5, 0.5). Here k is in the reciprocal axes of the conventional cell.", "Spin–orbit coupling changes the gap by at most a third, and on average narrows the direct gaps by under a third of the least one, so the bands are taken not to be inverted by it.", "Without a U, the gap in r²SCAN of a compound with moments on an open d shell can be several times too narrow."]}, "run_times": {"relaxation_and_ground_state": ["The learned potential PET-OMat, first guess at the structure, which DFT may not use (12 atoms): 8 s on 4 vCPUs (Intel Xeon).", "r²SCAN single point, 9 runs: from 11 s (12 atoms, 5×5×5 k-mesh, light settings) to 38 s (12 atoms, 256 k-points, spin-polarised) on 4 vCPUs (Intel Xeon), summing to 2.9 min.", "r²SCAN single point, 7 runs (spin-polarised): from 10 s (48 atoms, 3×3×3 k-mesh, light settings) to 2.8 min (48 atoms, 192 k-points) on 16 vCPUs, summing to 5.4 min.", "r²SCAN relaxation, 3 runs: from 5 s (12 atoms, 256 k-points, 2 steps) to 56 s (48 atoms, 45 k-points, spin-polarised, 4 steps) on 16 vCPUs, summing to 1.9 min.", "r²SCAN relaxation (12 atoms, 5×5×5 k-mesh, 7 steps): 27 s on 4 vCPUs (Intel Xeon).", "r²SCAN single point with band energies, 3 runs (12 atoms, 768 k-points, spin-polarised): from 11 s (bands at 54 k-points) to 28 s (bands at 17 k-points) on 16 vCPUs, summing to 52 s.", "r²SCAN single point with band energies (12 atoms, 72 k-points, bands at 14 k-points, spin-polarised): 18 s on 4 vCPUs (Intel Xeon).", "r²SCAN+SOC single point with band energies, 2 runs (12 atoms, 72 k-points): 13 s (with a search for the band edges over many further k-points) and 14 s (bands at 14 k-points) on 16 vCPUs.", "Together these used 2.6 vCPU-hours."]}}